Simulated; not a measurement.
{"formula": "Sc4RuAl", "space_group": "C2/c", "property": "orbital make-up of the electronic states", "method": {"name": "r²SCAN, with Löwdin's projections of the states", "program": "our DFT code", "known_error": "In our tests on 61 crystals, our DFT code and VASP agreed within 0.05 eV on a centre and 1 point on a share nine times in ten, but another choice of orbitals often changes a share by 10 to 60% of itself, and typically moves a centre by 0.1 eV, or by 0.3 for an early metal's d and 0.7 for a metal's p."}, "notes": ["Our DFT code projects the states on free atoms' orbitals, made orthogonal by Löwdin's method, and our own script averages over energy, so counts and shares are approximate.", "A shell's centre is the mean energy of the middle 80% of its filled states, over all its element's atoms, and its marks are the means around their 10% and 90% points. Its count includes its share of the bonds, so a formally empty shell has one too.", "Energies are from the Fermi level, and states are counted down to −12 eV, or −17 for Sc 3d and Al 3p. A shell may have gaps between its marks, so its centre is a mean and needn't be a level. Weight in a distant band can pull a mark far out, and the centre too.", "Densities of states are of both spins, and are converged to about 5%, except beside narrow peaks and in dips. Those at the Fermi level are averaged over about 0.1 eV, so beside a steep edge they take in its tail.", "The rest of the states lies in shells that aren't named, such as most elements' outer s, or in no orbital, as between the atoms. Most metals' empty p shells aren't projected on, so their neighbours' counts and shares take in part of that weight.", "The d shell of Sc is wide enough to take in part of the neighbours' states, so its weight in the filled states and at the Fermi level can be too high."], "caution": "The crystal's structure or ground state is in some doubt; see the notes after the results.", "values": {"filled_shells": {"Sc 3d": {"electrons_per_atom": 1.8, "centre_eV": -1.54, "lower_mark_eV": -3.4, "upper_mark_eV": -0.2}, "Ru 4d": {"electrons_per_atom": 7.5, "centre_eV": -2.53, "lower_mark_eV": -3.5, "upper_mark_eV": -1.3}, "Al 3p": {"electrons_per_atom": 2.8, "centre_eV": -1.81, "lower_mark_eV": -3.6, "upper_mark_eV": -0.5}}, "states_at_the_fermi_level_per_eV_per_atom": 0.95, "mean_states_per_eV_per_atom_in_ranges_from_the_fermi_level": {"−1.5 to 0 eV": 0.8, "−0.3 to 0 eV": 0.94, "0 to 0.3 eV": 1.04, "0 to 1.5 eV": 1.12}, "shares_at_the_fermi_level_percent": {"Sc 3d": 70, "Al 3p": 9, "Ru 4d": 5, "the rest": 17}, "states_at_the_fermi_level_per_eV_per_atom_of_its_element": {"Sc 3d": 1.0, "Ru 4d": 0.29, "Al 3p": 0.5}}, "structure": {"cell": {"a": 8.015, "b": 11.871, "c": 5.755, "beta": 107.47}, "sites": [["Sc", "8f", 0.1076, 0.1703, 0.0473], ["Sc", "8f", 0.2112, 0.4199, 0.3926], ["Ru", "4e", 0, 0.0021, 0.25], ["Al", "4e", 0, 0.6256, 0.25]], "relaxed_in": "r²SCAN", "starting_structure": "a guess, made by putting other elements into a known structure and scaling its cell"}, "ground_state": {"method": "r²SCAN", "program": "our DFT code", "energy_above_hull_meV_per_atom": 100, "magnetic_order": "none"}, "notes_on_the_results": {"notes": ["Within 1.5 eV of the Fermi level the density of states, per eV and atom and averaged over about 0.1 eV, is highest (1.38) at +1.05 eV. Within 1.5 eV of the Fermi level it is lowest (0.55) at −0.70 eV.", "The remaining notes are on the crystal's structure and ground state.", "Another structure of this formula, one from Alexandria in space group F-43m, lies 72 meV per atom below the crystal."]}, "run_times": {"this_property": ["Our DFT code, r²SCAN single point with density of states (12 atoms, 252 k-points, 1,200-point k-mesh for the density of states): 44 s on 16 vCPUs (AMD EPYC)."]}}